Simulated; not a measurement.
{"material": "amorphous SiO₂/largely crystalline HfO₂ with an oxide layer of 75% Sc and 25% Ta", "family": "dipole layers between amorphous silica and largely crystalline hafnia", "design": {"dopant": "Ta", "codopant": "Sc", "share": 75}, "added_cations_1e14_per_cm2": {"Sc": 5.44, "Ta": 1.81}, "method": "Learned potentials made this structure. NEP89 quenched the two films, and PET-MAD relaxed them, and then, with every mass set to 25 u, melted the middle of the stack at 5000 K, held it at 3200 K for 4.5 ps, cooled it to 1400 K in 9 ps and then to 100 K, and relaxed it. r²SCAN at 500 eV (PAW, Γ point, dipole correction) then relaxed it for up to 12 steps, towards 0.12 eV/Å. Atoms tagged 0 stayed where the potentials put them, and those tagged 2 moved as one body. The undoped stacks' and crystalline oxides' values were calculated beforehand in the DFT code, with the same PAW files. A threshold shift is the vacuum step of a blank, which is the same stack with a layer of HfO₂, less this stack's.", "check_against_measurements": "This method missed its check: for six elements, differences between mean shifts were 0.32 V off, where 0.25 was allowed and predicting no change gives 0.44. That supports a large change's direction, and not its size. The other quantities are unchecked. Measured with Sc alone, in other stacks: −0.05 V for a whole film of its oxide, with fixed charge taken out (Adachi et al., ECS Transactions 11(4), 157, 2007).", "limits": "There is no silicon channel, gate metal or fixed charge, and the layer was put at the interface by hand. The potentials have no explicit long-range electrostatics. PET-MAD's energies favour large dipoles more than r²SCAN's do, so it probably exaggerates differences between layers. The slab's free faces can set its gap. The melt's height is fixed by an assumed volume for each oxide, which the added thickness mostly repeats.", "note": "This is one small glass. Its step scatters from glass to glass by 0.6 to 1.2 V, depending on the layer, so only the mean of many is a prediction. A state's shares are as the DFT code divides it among the atoms, and another division would give other shares.", "zero_of_the_shifts": "The blank only adds HfO₂ to HfO₂, which should shift nothing, yet its vacuum step lies 0.26 ± 0.05 V from that of the stack with no layer, for an unknown cause. So the zero of these shifts is unsure by about that much, and those from the blank were mostly more negative than the measured ones. This layer's mean shift is negative from the blank and positive from the stack with no layer, so the calculation doesn't show which way it moves a threshold.", "threshold_shift_of_all_cells_V": {"mean": -0.131, "standard_error": 0.081, "cells": 126, "mean_from_the_stack_with_no_layer": 0.129}, "r2SCAN": {"vacuum_step_hafnia_less_silica_eV": 0.476, "slab_gap_eV": 3.86, "highest_filled_state_shares": {"Si": 0.0, "O": 0.94, "Hf": 0.05, "Ta": 0.0, "Sc": 0.01}, "lowest_empty_state_shares": {"Si": 0.02, "O": 0.27, "Hf": 0.11, "Ta": 0.13, "Sc": 0.47}, "threshold_shift_V": -0.872, "largest_force_left_eV_per_angstrom": 0.051, "dopants": {"Sc": {"effective_coordination_number": 5.15, "oxygen_bond_angstrom": 2.063, "share_of_its_oxygens_on_Si": 0.24, "share_of_its_oxygens_on_Hf": 0.83}, "Ta": {"effective_coordination_number": 5.03, "oxygen_bond_angstrom": 1.933, "share_of_its_oxygens_on_Si": 0.3, "share_of_its_oxygens_on_Hf": 0.5}}, "Si_O_Si_bridges": 41, "oxygens_on_one_Si": 14, "O_O_bonds": 0}, "structure_from_the_learned_potentials": {"cell_angstrom": [10.5, 10.5, 30.0], "elements": "Si O O Si Si Si Si O O Si Si O Si O O O O O O Si O O Si O O O O Si O Si O Si O O O O O O Si O O O Si O Si O Si Si O Si O Si Si O O Si O O O O O O O Si O Si O O O O O O O O O O Hf O O O O O O Hf Hf O Hf Hf Hf Hf O Hf O O Hf Hf Hf O O O O O O Hf Hf O O O O O O O Hf O O Hf O O O O O Hf O Hf O O O O O O O Hf O Hf O Hf Hf O O O Hf O Hf Hf O Ta O Sc O O O O O Sc O O O O Sc O O Ta Sc Sc Sc O", "tags": "1110011111001010100011011001101010001010101110000111001010011011011101011112112112111111121112112111212211211121221112212111221212211211211122111111111111111111111111", "positions_angstrom": [[0.522, 8.516, 17.041], [4.219, 4.048, 10.943], [3.372, 8.043, 11.519], [3.596, 3.694, 6.691], [5.059, 10.08, 8.511], [8.015, 4.393, 12.202], [3.99, 3.689, 12.516], [10.201, 9.806, 12.451], [9.999, 5.347, 14.809], [1.913, 7.412, 11.318], [6.963, 6.134, 8.278], [6.933, 4.547, 8.569], [10.061, 9.281, 10.937], [4.485, 0.013, 5.3], [6.64, 2.195, 15.387], [4.47, 0.942, 7.815], [0.747, 1.824, 11.521], [0.477, 1.61, 7.958], [4.698, 9.013, 7.363], [1.615, 8.083, 7.15], [6.584, 7.732, 12.242], [10.239, 5.744, 9.441], [4.222, 6.594, 6.644], [9.516, 0.697, 15.138], [7.313, 3.616, 10.98], [10.227, 4.294, 7.3], [6.672, 10.283, 8.677], [3.936, 9.554, 11.425], [4.031, 1.778, 15.226], [5.058, 1.201, 6.298], [0.734, 4.432, 11.766], [3.952, 9.093, 5.899], [10.016, 10.434, 9.793], [4.401, 7.62, 5.363], [2.312, 8.982, 5.941], [0.42, 6.954, 7.077], [1.313, 7.09, 12.828], [8.428, 6.353, 7.576], [4.2, 3.027, 9.652], [5.656, 6.439, 7.386], [0.862, 8.357, 10.579], [4.059, 3.789, 8.238], [2.346, 1.51, 11.384], [3.061, 1.901, 9.985], [7.048, 3.19, 9.441], [4.502, 2.638, 5.847], [7.608, 0.792, 7.778], [0.862, 3.185, 7.775], [8.03, 2.126, 8.65], [7.642, 7.222, 11.101], [4.055, 8.082, 14.154], [0.963, 4.984, 10.188], [9.959, 5.845, 7.816], [2.048, 3.235, 6.675], [8.728, 8.374, 10.819], [10.395, 0.1, 8.212], [6.872, 6.944, 9.688], [1.39, 3.783, 9.202], [3.802, 5.15, 6.042], [4.439, 9.754, 9.926], [2.604, 10.456, 11.682], [8.996, 0.065, 7.349], [4.794, 4.256, 15.717], [5.216, 2.842, 14.972], [0.916, 9.347, 7.951], [0.198, 2.996, 12.478], [5.665, 2.367, 9.605], [5.043, 9.887, 12.544], [6.688, 1.162, 6.462], [2.118, 6.064, 10.458], [2.917, 7.122, 7.559], [8.415, 5.846, 11.569], [6.662, 6.736, 18.796], [3.897, 0.399, 20.53], [1.29, 8.34, 20.126], [6.885, 0.346, 24.7], [4.206, 4.722, 17.792], [9.138, 3.258, 12.562], [8.815, 6.122, 23.059], [1.629, 3.475, 20.091], [6.553, 1.762, 19.876], [10.079, 4.082, 22.318], [7.308, 9.367, 17.801], [4.406, 1.782, 18.821], [1.284, 5.344, 13.925], [9.189, 4.434, 17.776], [2.989, 9.406, 19.446], [7.746, 3.216, 18.805], [0.326, 2.432, 21.371], [5.412, 5.922, 23.569], [9.177, 7.435, 20.78], [5.756, 2.357, 21.796], [6.677, 8.625, 20.778], [3.725, 9.514, 23.527], [7.127, 10.217, 19.698], [10.419, 6.038, 21.775], [7.751, 7.7, 22.353], [1.07, 0.565, 20.387], [6.242, 7.032, 14.907], [0.277, 8.364, 15.424], [6.797, 4.924, 24.543], [0.603, 2.174, 17.225], [0.517, 7.623, 22.823], [5.645, 9.965, 23.509], [8.668, 6.215, 18.81], [3.224, 3.03, 17.888], [7.559, 2.789, 22.61], [6.207, 6.296, 21.789], [5.503, 9.429, 15.799], [3.659, 8.095, 21.143], [2.137, 2.586, 22.444], [0.172, 5.59, 19.706], [2.889, 0.657, 22.272], [6.21, 7.993, 23.679], [7.979, 4.747, 20.007], [0.61, 3.826, 18.357], [4.371, 2.988, 20.448], [6.53, 0.378, 21.892], [4.771, 4.209, 22.546], [3.06, 0.368, 18.054], [3.658, 6.654, 24.071], [3.06, 4.192, 21.418], [2.092, 8.25, 17.575], [7.195, 0.514, 16.312], [8.693, 9.38, 22.971], [10.037, 0.914, 22.414], [1.848, 5.193, 17.58], [9.049, 2.51, 24.649], [9.03, 10.181, 20.069], [1.985, 5.748, 22.037], [4.605, 1.4, 23.096], [1.698, 6.68, 18.925], [7.952, 6.631, 16.693], [8.327, 1.038, 23.53], [3.577, 5.708, 19.597], [10.393, 9.416, 21.568], [8.451, 4.165, 23.744], [9.72, 2.598, 19.659], [10.293, 7.358, 17.915], [5.558, 0.879, 17.469], [2.608, 7.781, 22.827], [1.603, 9.712, 22.575], [0.78, 1.35, 15.464], [6.115, 7.788, 17.144], [5.845, 3.709, 18.246], [5.93, 8.701, 13.807], [2.089, 10.343, 15.126], [9.376, 9.421, 14.155], [4.683, 8.589, 18.696], [8.688, 7.546, 13.899], [3.008, 2.406, 12.535], [7.427, 4.825, 13.665], [5.285, 3.26, 13.365], [4.318, 6.114, 14.907], [4.498, 6.544, 16.871], [0.176, 10.043, 17.334], [3.269, 4.914, 13.311], [7.382, 9.85, 14.372], [2.088, 8.36, 14.428], [8.282, 1.368, 17.811], [0.826, 2.999, 13.998], [8.268, 6.107, 14.874], [5.269, 7.195, 20.239], [3.906, 0.13, 16.236], [10.145, 0.769, 18.74], [2.265, 6.435, 15.161]]}, "structure_after_r2SCAN": {"cell_angstrom": [10.5, 10.5, 30.0], "elements": "Si O O Si Si Si Si O O Si Si O Si O O O O O O Si O O Si O O O O Si O Si O Si O O O O O O Si O O O Si O Si O Si Si O Si O Si Si O O Si O O O O O O O Si O Si O O O O O O O O O O Hf O O O O O O Hf Hf O Hf Hf Hf Hf O Hf O O Hf Hf Hf O O O O O O Hf Hf O O O O O O O Hf O O Hf O O O O O Hf O Hf O O O O O O O Hf O Hf O Hf Hf O O O Hf O Hf Hf O Ta O Sc O O O O O Sc O O O O Sc O O Ta Sc Sc Sc O", "tags": "1110011111001010100011011001101010001010101110000111001010011011011101011112112112111111121112112111212211211121221112212111221212211211211122111111111111111111111111", "positions_angstrom": [[0.76, 8.765, 16.888], [4.255, 4.089, 10.888], [3.449, 8.063, 11.533], [3.596, 3.694, 6.691], [5.059, 10.08, 8.511], [8.084, 4.41, 12.173], [4.094, 3.732, 12.468], [10.387, 9.797, 12.372], [10.143, 5.445, 14.736], [2.003, 7.42, 11.243], [6.963, 6.134, 8.278], [6.933, 4.547, 8.569], [10.182, 9.265, 10.875], [4.485, 0.013, 5.3], [6.888, 2.382, 15.248], [4.47, 0.942, 7.815], [0.828, 1.865, 11.557], [0.477, 1.61, 7.958], [4.698, 9.013, 7.363], [1.615, 8.083, 7.15], [6.7, 7.808, 12.15], [10.279, 5.767, 9.43], [4.222, 6.594, 6.644], [9.612, 0.774, 15.076], [7.356, 3.604, 10.977], [10.227, 4.294, 7.3], [6.672, 10.283, 8.677], [3.99, 9.586, 11.414], [4.282, 1.952, 15.146], [5.058, 1.201, 6.298], [0.818, 4.485, 11.746], [3.952, 9.093, 5.899], [10.055, 10.463, 9.79], [4.401, 7.62, 5.363], [2.312, 8.982, 5.941], [0.42, 6.954, 7.077], [1.38, 7.113, 12.728], [8.428, 6.353, 7.576], [4.219, 3.028, 9.645], [5.656, 6.439, 7.386], [0.999, 8.387, 10.466], [4.059, 3.789, 8.238], [2.416, 1.534, 11.419], [3.09, 1.903, 9.992], [7.061, 3.192, 9.448], [4.502, 2.638, 5.847], [7.608, 0.792, 7.778], [0.862, 3.185, 7.775], [8.03, 2.126, 8.65], [7.737, 7.241, 11.04], [4.22, 8.246, 14.082], [1.013, 5.013, 10.167], [9.959, 5.845, 7.816], [2.048, 3.235, 6.675], [8.872, 8.337, 10.729], [10.395, 0.1, 8.212], [6.903, 6.976, 9.659], [1.39, 3.783, 9.202], [3.802, 5.15, 6.042], [4.389, 9.746, 9.885], [2.664, 10.476, 11.728], [8.996, 0.065, 7.349], [5.052, 4.449, 15.572], [5.452, 3.016, 14.86], [0.916, 9.347, 7.951], [0.291, 3.062, 12.493], [5.682, 2.362, 9.599], [5.17, 9.994, 12.415], [6.688, 1.162, 6.462], [2.201, 6.076, 10.376], [2.917, 7.122, 7.559], [8.465, 5.841, 11.481], [6.864, 6.962, 18.628], [4.152, 0.662, 20.335], [1.532, 8.625, 19.93], [7.145, 0.655, 24.501], [4.497, 4.954, 17.659], [9.225, 3.296, 12.519], [9.075, 6.432, 22.861], [1.879, 3.777, 19.902], [6.822, 2.057, 19.702], [10.339, 4.391, 22.12], [7.582, 9.565, 17.6], [4.669, 2.026, 18.629], [1.438, 5.418, 13.885], [9.409, 4.715, 17.598], [3.231, 9.675, 19.27], [8.024, 3.473, 18.638], [0.591, 2.754, 21.209], [5.673, 6.232, 23.371], [9.405, 7.695, 20.577], [6.015, 2.672, 21.605], [6.939, 8.936, 20.55], [3.986, 9.823, 23.329], [7.397, 10.525, 19.467], [10.677, 6.34, 21.589], [8.012, 8.01, 22.155], [1.34, 0.874, 20.194], [6.426, 7.185, 14.77], [0.463, 8.559, 15.289], [7.058, 5.233, 24.345], [0.818, 2.431, 17.097], [0.778, 7.933, 22.625], [5.905, 10.274, 23.311], [8.89, 6.501, 18.668], [3.5, 3.286, 17.702], [7.819, 3.098, 22.411], [6.471, 6.607, 21.593], [5.735, 9.607, 15.634], [3.91, 8.396, 20.94], [2.397, 2.895, 22.246], [0.416, 5.873, 19.519], [3.15, 0.967, 22.074], [6.471, 8.302, 23.481], [8.219, 5.005, 19.839], [0.826, 4.107, 18.194], [4.614, 3.258, 20.251], [6.791, 0.687, 21.694], [5.031, 4.519, 22.348], [3.285, 0.633, 17.873], [3.919, 6.963, 23.873], [3.33, 4.501, 21.216], [2.324, 8.482, 17.381], [7.496, 0.712, 16.15], [8.954, 9.689, 22.772], [10.298, 1.223, 22.216], [2.068, 5.459, 17.423], [9.31, 2.819, 24.45], [9.293, 10.443, 19.878], [2.246, 6.058, 21.838], [4.866, 1.709, 22.897], [1.973, 6.925, 18.766], [8.162, 6.878, 16.547], [8.587, 1.348, 23.332], [3.835, 5.961, 19.442], [10.651, 9.718, 21.404], [8.712, 4.474, 23.546], [9.969, 2.87, 19.494], [10.493, 7.674, 17.79], [5.843, 1.033, 17.36], [2.869, 8.091, 22.629], [1.864, 10.022, 22.377], [0.914, 1.351, 15.479], [6.318, 8.009, 16.981], [6.132, 3.941, 18.046], [6.087, 8.841, 13.696], [2.323, 10.474, 14.984], [9.504, 9.491, 14.047], [4.899, 8.831, 18.475], [8.876, 7.607, 13.742], [3.139, 2.43, 12.532], [7.544, 4.902, 13.632], [5.453, 3.355, 13.232], [4.485, 6.275, 14.776], [4.699, 6.754, 16.708], [0.502, 10.344, 17.115], [3.398, 4.971, 13.254], [7.555, 9.989, 14.16], [2.247, 8.505, 14.245], [8.536, 1.568, 17.682], [0.943, 3.078, 13.988], [8.429, 6.218, 14.779], [5.53, 7.504, 20.067], [4.135, 0.281, 16.09], [10.438, 1.045, 18.617], [2.433, 6.6, 15.019]]}, "run_times": ["melt and quench of 2 cells with the learned potential PET-MAD, 64 runs (166 atoms): 2,144 to 5,477 s each on 4 vCPUs (AMD EPYC, Intel Xeon).", "r²SCAN relaxation, 127 runs (166 atoms): 121 to 1,001 s each on 16 vCPUs (AMD EPYC, Intel Xeon).", "HSE06 single point, 4 runs (166 atoms): 422 to 528 s each on 16 vCPUs (AMD EPYC)."]}